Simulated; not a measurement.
{"formula": "C16H12N2O3", "space_group": "P-1", "property": "electric field gradients and quadrupole couplings", "method": {"name": "r²SCAN+rVV10", "program": "dft", "known_error": "In our tests on 74 crystals, 83 quadrupole couplings of various elements lay typically 10% from the measured ones, and within 25% four times in five, though small ones can be far off."}, "notes": ["The gradients are for atoms at rest. Vzz is the tensor's principal value of largest size. A coupling is the size of eQVzz/h, for the isotope's tabulated quadrupole moment Q (Stone, IAEA, INDC(NDS)-0833, 2021). A site's number counts its element's sites in the structure's order.", "Our tests had no ²H, and no ¹⁴N in a molecule. Where water or a CH₃, NH₃ or NH₄ group turns, a measured coupling is an average, and can be far smaller.", "The remaining notes are on the crystal's structure and ground state.", "In a crystal of molecules, the gap in r²SCAN+rVV10 was typically 35 to 45% narrower than by G₀W₀ in our tests."], "caution": "Some of these results are doubtful; see the notes after them.", "structure": {"cell": {"a": 6.825, "b": 8.977, "c": 10.87, "alpha": 84.37, "beta": 85.86, "gamma": 68.15}, "sites": [["C", "2i", 0.0053, -0.0016, 0.2311], ["C", "2i", 0.0174, 0.3836, 0.3831], ["C", "2i", 0.0545, 0.1263, 0.1701], ["C", "2i", 0.0768, 0.4726, 0.2848], ["C", "2i", 0.0729, 0.7722, 0.9194], ["C", "2i", 0.0795, 0.7975, 0.4246], ["C", "2i", 0.1527, 0.8948, 0.324], ["C", "2i", 0.1716, 0.2514, 0.446], ["C", "2i", 0.1728, 0.027, 0.8035], ["C", "2i", 0.2029, 0.5729, 0.5767], ["C", "2i", 0.2501, 0.7993, 0.9538], ["C", "2i", 0.2876, 0.4323, 0.25], ["C", "2i", 0.2977, 0.9287, 0.8966], ["C", "2i", 0.3854, 0.2126, 0.4098], ["C", "2i", 0.4411, 0.3033, 0.3141], ["C", "2i", 0.4483, 0.2892, 0.9213], ["H", "2i", 0.0454, 0.4265, 0.7613], ["H", "2i", 0.0402, 0.6702, 0.9647], ["H", "2i", 0.1929, 0.1452, 0.197], ["H", "2i", 0.2162, 0.1229, 0.7563], ["H", "2i", 0.3345, 0.5019, 0.1748], ["H", "2i", 0.337, 0.2954, 1.0001], ["H", "2i", 0.3912, 0.6421, 0.4435], ["H", "2i", 0.3806, 0.3878, 0.8517], ["H", "2i", 0.4354, 0.9495, 0.9216], ["H", "2i", 0.3938, 0.7251, 0.712], ["H", "2i", 0.5043, 0.1133, 0.4592], ["H", "2i", 0.4904, 0.1759, 0.8783], ["O", "2i", 0.336, 0.8861, 0.3243], ["O", "2i", 0.3492, 0.4581, 0.6236], ["O", "2i", 0.3667, 0.6923, 0.0407], ["N", "2i", 0.1191, 0.1606, 0.5427], ["N", "2i", 0.2383, 0.6719, 0.48]], "relaxed_in": "r²SCAN+rVV10", "starting_structure": "a measured one from the Crystallography Open Database"}, "values": {"sites": {"C1": {"Vzz_1e21_V_per_m2": 1.73, "asymmetry": 0.56}, "C2": {"Vzz_1e21_V_per_m2": 2.09, "asymmetry": 0.39}, "C3": {"Vzz_1e21_V_per_m2": 3.46, "asymmetry": 0.09}, "C4": {"Vzz_1e21_V_per_m2": 2.98, "asymmetry": 0.22}, "C5": {"Vzz_1e21_V_per_m2": 1.99, "asymmetry": 0.46}, "C6": {"Vzz_1e21_V_per_m2": -2.61, "asymmetry": 0.68}, "C7": {"Vzz_1e21_V_per_m2": 4.21, "asymmetry": 0.2}, "C8": {"Vzz_1e21_V_per_m2": -2.57, "asymmetry": 0.96}, "C9": {"Vzz_1e21_V_per_m2": 3.55, "asymmetry": 0.11}, "C10": {"Vzz_1e21_V_per_m2": 3.15, "asymmetry": 0.81}, "C11": {"Vzz_1e21_V_per_m2": -3.74, "asymmetry": 0.1}, "C12": {"Vzz_1e21_V_per_m2": 3.24, "asymmetry": 0.06}, "C13": {"Vzz_1e21_V_per_m2": 1.76, "asymmetry": 0.34}, "C14": {"Vzz_1e21_V_per_m2": 3.24, "asymmetry": 0.21}, "C15": {"Vzz_1e21_V_per_m2": 3.5, "asymmetry": 0.1}, "C16": {"Vzz_1e21_V_per_m2": 4.75, "asymmetry": 0.12}, "H1": {"Vzz_1e21_V_per_m2": 2.9, "asymmetry": 0.04, "isotope": "2H", "quadrupole_coupling_size_MHz": 0.2, "highest_NQR_line_MHz": 0.152}, "H2": {"Vzz_1e21_V_per_m2": 2.91, "asymmetry": 0.07, "isotope": "2H", "quadrupole_coupling_size_MHz": 0.201, "highest_NQR_line_MHz": 0.154}, "H3": {"Vzz_1e21_V_per_m2": 2.82, "asymmetry": 0.04, "isotope": "2H", "quadrupole_coupling_size_MHz": 0.195, "highest_NQR_line_MHz": 0.148}, "H4": {"Vzz_1e21_V_per_m2": 2.84, "asymmetry": 0.06, "isotope": "2H", "quadrupole_coupling_size_MHz": 0.196, "highest_NQR_line_MHz": 0.15}, "H5": {"Vzz_1e21_V_per_m2": 2.81, "asymmetry": 0.06, "isotope": "2H", "quadrupole_coupling_size_MHz": 0.194, "highest_NQR_line_MHz": 0.148}, "H6": {"Vzz_1e21_V_per_m2": 2.7, "asymmetry": 0.09, "isotope": "2H", "quadrupole_coupling_size_MHz": 0.187, "highest_NQR_line_MHz": 0.144}, "H7": {"Vzz_1e21_V_per_m2": 2.6, "asymmetry": 0.18, "isotope": "2H", "quadrupole_coupling_size_MHz": 0.18, "highest_NQR_line_MHz": 0.143}, "H8": {"Vzz_1e21_V_per_m2": 2.7, "asymmetry": 0.12, "isotope": "2H", "quadrupole_coupling_size_MHz": 0.186, "highest_NQR_line_MHz": 0.145}, "H9": {"Vzz_1e21_V_per_m2": 2.95, "asymmetry": 0.09, "isotope": "2H", "quadrupole_coupling_size_MHz": 0.204, "highest_NQR_line_MHz": 0.157}, "H10": {"Vzz_1e21_V_per_m2": 2.9, "asymmetry": 0.04, "isotope": "2H", "quadrupole_coupling_size_MHz": 0.2, "highest_NQR_line_MHz": 0.152}, "H11": {"Vzz_1e21_V_per_m2": 2.83, "asymmetry": 0.07, "isotope": "2H", "quadrupole_coupling_size_MHz": 0.196, "highest_NQR_line_MHz": 0.15}, "H12": {"Vzz_1e21_V_per_m2": 2.69, "asymmetry": 0.1, "isotope": "2H", "quadrupole_coupling_size_MHz": 0.186, "highest_NQR_line_MHz": 0.144}, "O1": {"Vzz_1e21_V_per_m2": -18.0, "asymmetry": 0.27, "isotope": "17O", "quadrupole_coupling_size_MHz": 11.1, "highest_NQR_line_MHz": 3.29}, "O2": {"Vzz_1e21_V_per_m2": -13.9, "asymmetry": 0.4, "isotope": "17O", "quadrupole_coupling_size_MHz": 8.6, "highest_NQR_line_MHz": 2.5}, "O3": {"Vzz_1e21_V_per_m2": 17.0, "asymmetry": 0.6, "isotope": "17O", "quadrupole_coupling_size_MHz": 10.5, "highest_NQR_line_MHz": 2.97}, "N1": {"Vzz_1e21_V_per_m2": -8.82, "asymmetry": 0.09, "Vzz_axis": "at 57° to its shortest bond (to C)", "isotope": "14N", "quadrupole_coupling_size_MHz": 4.36, "highest_NQR_line_MHz": 3.37}, "N2": {"Vzz_1e21_V_per_m2": -4.29, "asymmetry": 0.7, "Vzz_axis": "at 89° to the line to its nearest atom, an H", "isotope": "14N", "quadrupole_coupling_size_MHz": 2.12, "highest_NQR_line_MHz": 1.96}}}, "ground_state": {"method": "r²SCAN+rVV10", "program": "dft", "energy_above_hull_meV_per_atom": 219, "magnetic_order": "none"}, "notes_on_the_results": {"notes": ["By Löwdin's projections, N1's p orbital along the axis of Vzz holds 1.60 electrons, and the two across it 1.16 each on average; N2's p orbital along the axis of Vzz holds 1.50 electrons, and the two across it 1.26 each on average. These counts move charge from anions to cations, so they compare only between sites with like neighbours, and to about 0.03 electron. In our tests such counts followed large changes of a gradient, but not always those of about 10%.", "Where the asymmetry is near 1, Vzz's sign and axis say little.", "The remaining notes are on the crystal's structure and ground state.", "Its volume ends 7% smaller than in the measured structure from which it began. The calculation leaves out thermal and zero-point expansion."]}, "run_times": {"this_property": ["r²SCAN+rVV10 single point with electric field gradients (66 atoms, 72 k-points): 49 s on 16 vCPUs (Intel Xeon).", "r²SCAN+rVV10 single point (66 atoms, 72 k-points): 66 s on 16 vCPUs (Intel Xeon).", "Together these used 31 vCPU-minutes."]}}